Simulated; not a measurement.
{"formula": "RbAgTiF6", "space_group": "P312", "property": "orbital make-up of the electronic states", "method": {"name": "r²SCAN, with Löwdin's projections of the states", "program": "our DFT code", "known_error": "In our tests on 61 crystals, our DFT code and VASP agreed within 0.05 eV on a centre and 1 point on a share nine times in ten, but another choice of orbitals often changes a share by 10 to 60% of itself, and typically moves a centre by 0.1 eV, or by 0.3 for an early metal's d and 0.7 for a metal's p."}, "notes": ["Our DFT code projects the states on free atoms' orbitals, made orthogonal by Löwdin's method, and our own script averages over energy, so counts and shares are approximate.", "A shell's centre is the mean energy of the middle 80% of its filled states, over all its element's atoms, and its marks are the means around their 10% and 90% points. Its count includes its share of the bonds, so a formally empty shell has one too.", "What a shell has below the lowest energy that is counted, as in the 2s bands of N, O and F, is left out, so its count can be short.", "Energies are from the valence-band top, and states are counted down to −12 eV, or −17 for Rb 4p. A shell may have gaps between its marks, so its centre is a mean and needn't be a level. Weight in a distant band can pull a mark far out, and the centre too.", "The shares of the highest filled and the lowest empty state are means over any states that are degenerate with them. Those within 0.3 eV can differ, since a flatter band nearby can outweigh that state.", "The rest of the states lies in shells that aren't named, such as most elements' outer s, or in no orbital, as between the atoms. Most metals' empty p shells aren't projected on, so their neighbours' counts and shares take in part of that weight.", "These states are calculated without spin–orbit coupling, which would split Rb 4p.", "The remaining notes are on the crystal's structure and ground state.", "r²SCAN puts Cu's and Ag's filled d levels too high, so such a compound's gap is typically 1 to 2 eV too narrow, and can close."], "values": {"filled_shells": {"Rb 4p": {"electrons_per_atom": 6.0, "centre_eV": -8.61, "lower_mark_eV": -8.6, "upper_mark_eV": -8.4}, "Ag 4d": {"electrons_per_atom": 10.0, "centre_eV": -0.5, "lower_mark_eV": -2.1, "upper_mark_eV": 0.0}, "Ti 3d": {"electrons_per_atom": 1.7, "centre_eV": -4.91, "lower_mark_eV": -5.2, "upper_mark_eV": -4.2}, "F 2p": {"electrons_per_atom": 5.6, "centre_eV": -3.74, "lower_mark_eV": -5.0, "upper_mark_eV": -2.7}}, "shares_within_0.3_eV_of_the_valence_band_top_percent": {"Ag 4d": 83, "F 2p": 15, "Ti 3d": 1, "the rest": 1}, "shares_within_0.3_eV_of_the_conduction_band_bottom_percent": {"Ti 3d": 81, "F 2p": 15, "the rest": 5}, "shares_of_the_highest_filled_state_percent": {"Ag 4d": 81, "F 2p": 17, "Ti 3d": 1, "the rest": 1}, "shares_of_the_lowest_empty_state_percent": {"Ti 3d": 76, "F 2p": 11, "the rest": 13}}, "structure": {"cell": {"a": 5.962, "c": 5.478}, "sites": [["Rb", "1a", 0, 0, 0], ["Ag", "1d", "1/3", "2/3", 0.5], ["Ti", "1f", "2/3", "1/3", 0.5], ["F", "6l", 0.4134, 0.0693, 0.6951]], "relaxed_in": "r²SCAN", "starting_structure": "a calculated one from the Alexandria database"}, "ground_state": {"method": "r²SCAN", "program": "our DFT code", "energy_above_hull_meV_per_atom": 33, "magnetic_order": "none"}, "notes_on_the_results": {"notes": ["The highest energy at which Rb 4p holds most of the states is −8.58 eV, and the next band begins 3.40 eV above that.", "The remaining notes are on the crystal's structure and ground state.", "The crystal's relaxation began in space group C2 with 9 atoms in the primitive cell, and ended within 0.03 Å of the higher symmetry of space group P312."]}, "run_times": {"this_property": ["Our DFT code, r²SCAN single point with density of states (9 atoms, 5×5×5 k-mesh, 1,210-point k-mesh for the density of states): 46 s on 16 vCPUs (Intel Xeon)."]}}